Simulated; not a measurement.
{"material": "Cr on Ga₂AsSb(001)", "family": "semiconductors under one contact", "design": {"semiconductor": "Ga2AsSb", "face": "(001)", "contact": "Cr"}, "name": "Cr on Ga₂AsSb(001)", "semiconductor": "Ga2AsSb", "semiconductor_face": "(001)", "contact": "Cr", "contact_structure": "bcc", "contact_space_group": "Im-3m", "spin": "none, so any magnetic order is left out", "terminating_element": null, "segregated_element": null, "method": "Periodic cells of alternating semiconductor and contact, each with two interfaces and its own orientation of the contact, which takes the strain. The learned potential PET-MAD chose each cell's endings and arrangement. Our DFT code then relaxed all but the semiconductor's middle in r²SCAN (PAW, 480 eV). A barrier joins r²SCAN's Fermi level to the bulk's HSE06 band edges through the electrostatic potential in that middle, with spin–orbit coupling in the valence edge. It and the interface energy are means of the cell's two interfaces. The interface energy is against the bulk semiconductor and the strained contact, whose strain energy is the learned potential's, at the chemical potentials given, which are in the middle of any range that is left free, and against the pure element for any added atoms. That with no reservoir has each cell at the potentials that favour it least, of those that the two crystals allow with the difference between the two mixed elements held as given. A relaxation has settled once its forces are under 0.12 eV/Å and the next step promises under 0.03 eV, or once they are under 0.35 eV/Å and two steps have gained under 0.03 eV.", "check_against_measurements": {"summary": "The calculated electron barriers were compared with 84 published values, for cleanly laid metals and a few silicides on 16 semiconductors, and their difference between two semiconductors under one contact was 0.42 eV off (root mean square), or 0.38 eV without two partly finished cases. Diamond, SiC, GaN and ZnO were then set aside, as their barriers had been 0.6 to 1.2 eV off in separate checks of changing the contact, and on the other eleven it was 0.30 eV off, against 0.58 eV for predicting none, with barriers that were 0.16 eV too low on average, and nearly 0.4 eV on ZnS, ZnTe and CdTe. The difference between two contacts on one III–V crystal was worse than predicting none, and so was that between two nitrides or other such compounds on Si or Ge. On Ge, counting a later comparison, six of the seven contacts that were calculated under 0.35 eV measure 0.49 to 0.60. The ordered alloys, InAs, GaSb, AlSb, AlP, BP, BAs, BeTe, CdSe, the polar faces of CdS, compound contacts on any of these but Si and Ge, hole barriers, interface energies and the effect of changing the face are unchecked.", "properties": {"electron barrier": {"bar": "missed, with an error in a change of 0.42 eV, against a bar of 0.40 and 1.50 for predicting no change, once two partly finished cases are counted", "least_change_taken_as_resolved": "0.45 eV"}}, "failed": {"a barrier's change between two contacts on one III–V crystal": "an error in a change of 0.22 eV, against a bar of 0.40 and 0.17 for predicting no change", "a barrier's change between two nitrides or other such compounds on Si or Ge": "an error in a change of 0.36 eV, against a bar of 0.40 and 0.26 for predicting no change"}}, "notes": ["arsenic's chemical potential is against its layers as r²SCAN relaxed them, which lie much further apart than in grey arsenic", "every interface is clean and at 0 K; the search lets the outer 3 to 4 Å of each crystal mix, which for a reactive metal can take up most or all of the contact, as that may be only 11 Å thick", "the search is short and can miss the lowest arrangement, and the barriers have no image lowering or band bending", "the k-mesh is shifted to leave out the zone's centre, so states at a band's very edge aren't sampled; a negative barrier means that the Fermi level lies in the band, and its size is rough", "VASP supplied the band edges' small steps from the k-mesh to the true extrema, and the spin–orbit shift", "the two mixed elements' chemical potentials differ as the energies of formation of GaAs and GaSb do, or as nearly as the contact allows", "Ga₂AsSb is an ordered crystal, which stands for the alloy with equal parts", "a parent compound's calculated gap is 0.2 to 0.4 eV too narrow, so this crystal's is probably narrower than the real alloy's"], "caution": "Some of these results are doubtful; see the notes after them.", "electron_barrier_eV": 0.15, "hole_barrier_eV": 0.26, "hse06_band_gap_eV": 0.41, "interface_energy_J_per_m2": 1.61, "interface_energy_with_no_reservoir_J_per_m2": 1.65, "values_are": "means over the cells", "cells_without_a_result": 0, "barrier_standard_error_eV": 0.07, "barrier_standard_error_is": "from these cells' scatter", "chemical_potentials_against_the_elements_eV": {"Ga": -0.2, "As": -0.63, "Sb": -0.2, "Cr": 0.0}, "cells": [{"contact_face": "(110)", "contact_strains_percent": [2.1, 0.6], "area_angstrom2": 104.6, "formula": "As29Cr124Ga51Sb24", "electron_barrier_eV": 0.35, "hole_barrier_eV": 0.06, "interface_energy_J_per_m2": 1.66, "rough_electron_barriers_at_the_semiconductors_upper_and_lower_faces_from_the_field_in_its_middle_eV": [0.16, 0.55], "depth_of_the_deepest_atom_whose_bonding_differs_from_the_bulks_angstrom": 4.2, "k_mesh": [4, 2, 1], "largest_force_eV_per_angstrom": 0.096, "relaxation_settled": true, "thickest_mixed_layer_angstrom": 0.0, "contact_atoms": 124, "contact_atoms_over_3.6_angstrom_from_the_semiconductors": 82, "structure_from_the_learned_potential": {"lattice_angstrom": [[4.176, 8.351, 0.0], [-8.351, 8.351, 0.0], [-3.113, -2.468, 38.832]], "species": ["Cr", "Cr", "Cr", "Cr", "Cr", "Cr", "Cr", "Cr", "Cr", "Cr", "Cr", "Cr", "Cr", "Cr", "Cr", "Cr", "Cr", "Cr", "Cr", "Cr", "Cr", "Cr", "Cr", "Cr", "Cr", "Cr", "Cr", "Cr", "Cr", "Cr", "Cr", "Cr", "Cr", "Cr", "Cr", "Ga", "As", "As", "As", "As", "As", "As", "Ga", "Ga", "Ga", "Ga", "Ga", "Sb", "Sb", "Sb", "Sb", "Sb", "Sb", "Ga", "Ga", "Ga", "Ga", "Ga", "Ga", "As", "As", "As", "As", "As", "As", "Ga", "Ga", "Ga", "Ga", "Ga", "Ga", "Sb", "Sb", "Sb", "Sb", "Sb", "Sb", "Ga", "Ga", "Ga", "Ga", "Ga", "Ga", "As", "As", "As", "As", "As", "As", "Ga", "Ga", "Ga", "Ga", "Ga", "Ga", "Sb", "Sb", "Sb", "Sb", "Sb", "Sb", "Ga", "Ga", "Ga", "Ga", "Ga", "Ga", "As", "As", "As", "As", "As", "As", "Ga", "Ga", "Ga", "Ga", "Ga", "Ga", "Sb", "Sb", "Sb", "Sb", "Sb", "Sb", "Ga", "Ga", "Ga", "Ga", "Ga", "Ga", "Ga", "Ga", "Ga", "As", "As", "As", "As", "As", "Cr", "Cr", "Cr", "Cr", "Cr", "Cr", "Cr", "Cr", "Cr", "Cr", "Cr", "Cr", "Cr", "Cr", "Cr", "Cr", "Cr", "Cr", "Cr", "Cr", "Cr", "Cr", "Cr", "Cr", "Cr", "Cr", "Cr", "Cr", "Cr", "Cr", "Cr", "Cr", "Cr", "Cr", "Cr", "Cr", "Cr", "Cr", "Cr", "Cr", "Cr", "Cr", "Cr", "Cr", "Cr", "Cr", "Cr", "Cr", "Cr", "Cr", "Cr", "Cr", "Cr", "Cr", "Cr", "Cr", "Cr", "Cr", "Cr", "Cr", "Cr", "Cr", "Cr", "Cr", "Cr", "Cr", "Cr", "Cr", "Cr", "Cr", "Cr", "Cr", "Cr", "Cr", "Cr", "Cr", "Cr", "Cr", "Cr", "Cr", "Cr", "Cr", "Cr", "Cr", "Cr", "Cr", "Cr", "Cr", "Cr"], "cartesian_positions_angstrom": [[1.463, 10.008, -16.856], [-0.135, 8.132, -16.843], [-3.404, 4.401, -16.842], [-1.79, 6.267, -16.835], [-0.856, 10.897, -16.816], [-1.08, 3.5, -16.812], [-3.18, 11.839, -16.794], [2.207, 7.224, -16.8], [0.584, 5.352, -16.797], [-0.354, 0.71, -16.788], [-4.773, 9.97, -16.779], [-2.475, 9.042, -16.777], [-5.491, 12.76, -16.775], [1.236, 2.576, -16.777], [-4.123, 7.232, -16.761], [-1.536, 13.688, -16.747], [-6.415, 8.13, -16.732], [-3.868, 14.628, -16.707], [1.803, 8.729, -14.928], [-1.366, 4.922, -14.913], [0.231, 6.767, -14.906], [-0.804, 2.131, -14.897], [-5.123, 11.31, -14.886], [-1.219, 12.195, -14.88], [-2.002, 7.626, -14.868], [-0.483, 9.504, -14.859], [1.089, 11.426, -14.86], [-6.71, 9.532, -14.834], [-2.791, 10.457, -14.81], [2.492, 5.838, -14.781], [0.834, 3.975, -14.766], [-4.392, 8.48, -14.747], [-3.567, 13.213, -14.734], [-6.129, 6.65, -14.722], [-4.214, 16.075, -14.679], [-3.723, 5.786, -14.628], [1.802, 7.494, -12.967], [-1.567, 3.513, -12.959], [-5.824, 12.546, -12.926], [-2.226, 8.92, -12.906], [-1.852, 13.267, -12.872], [-6.204, 8.126, -12.848], [0.384, 1.831, -12.745], [-0.743, 6.125, -12.753], [-4.491, 10.241, -12.707], [-0.416, 10.927, -12.718], [-4.329, 14.574, -12.518], [-3.921, 6.251, -10.348], [0.711, 10.508, -10.324], [-0.961, 6.291, -10.132], [0.592, 2.069, -10.102], [-3.312, 14.608, -10.111], [-4.852, 10.39, -10.054], [-0.145, 8.503, -8.85], [-4.137, 4.158, -8.733], [-4.221, 12.603, -8.71], [-0.076, 4.236, -8.678], [-4.141, 16.601, -8.64], [-4.227, 8.219, -8.619], [-2.082, 12.472, -7.339], [-6.271, 8.32, -7.186], [-6.301, 12.624, -7.302], [2.029, 8.336, -7.405], [-2.106, 4.141, -7.241], [-2.117, 8.419, -7.289], [-2.088, 10.462, -5.901], [-6.262, 6.193, -5.905], [-6.264, 10.479, -5.913], [2.081, 6.329, -5.919], [2.088, 10.388, -5.929], [-2.079, 6.281, -5.924], [0.0, 10.439, -4.326], [-4.176, 6.264, -4.326], [-4.176, 10.439, -4.326], [-4.176, 14.615, -4.326], [0.0, 2.088, -4.326], [0.0, 6.264, -4.326], [-4.176, 4.176, -2.748], [-4.176, 8.351, -2.748], [-4.176, 12.527, -2.748], [0.0, 0.0, -2.748], [0.0, 4.176, -2.748], [0.0, 8.351, -2.748], [-2.088, 12.527, -1.374], [-6.264, 8.351, -1.374], [-6.264, 12.527, -1.374], [2.088, 8.351, -1.374], [-2.088, 4.176, -1.374], [-2.088, 8.351, -1.374], [-2.088, 10.439, 0.0], [-6.264, 6.264, 0.0], [-6.264, 10.439, 0.0], [2.088, 6.264, 0.0], [2.088, 10.439, 0.0], [-2.088, 6.264, 0.0], [0.0, 10.439, 1.579], [-4.176, 6.264, 1.579], [-4.176, 10.439, 1.579], [-4.176, 14.615, 1.579], [0.0, 2.088, 1.579], [0.0, 6.264, 1.579], [-4.176, 4.176, 3.158], [-4.176, 8.351, 3.158], [-4.176, 12.527, 3.158], [0.0, 0.0, 3.158], [0.0, 4.176, 3.158], [0.0, 8.351, 3.158], [-2.088, 12.527, 4.531], [-6.264, 8.351, 4.531], [-6.264, 12.527, 4.531], [2.088, 8.351, 4.531], [-2.088, 4.176, 4.531], [-2.088, 8.351, 4.531], [-2.218, 10.443, 5.963], [-6.243, 6.252, 5.911], [-6.076, 10.413, 5.888], [2.116, 6.297, 5.852], [2.021, 10.426, 5.961], [-2.162, 6.286, 5.955], [0.069, 1.724, 7.322], [0.062, 6.772, 7.37], [-4.166, 14.836, 7.476], [-4.188, 9.998, 7.638], [-4.246, 5.999, 7.599], [-0.101, 10.486, 7.61], [-0.16, 4.218, 8.06], [-4.404, 12.431, 8.46], [-0.052, 12.421, 9.729], [-4.932, 7.186, 9.862], [-3.477, 15.78, 9.97], [0.483, 6.344, 9.972], [0.077, 2.032, 9.984], [-0.4, 9.578, 10.061], [-1.625, 4.202, 10.044], [1.936, 4.02, 10.029], [2.209, 8.426, 10.138], [-2.069, 7.515, 10.152], [-2.854, 12.956, 10.308], [-4.33, 9.833, 11.955], [-5.185, 5.194, 11.989], [0.293, 7.995, 11.998], [-5.997, 7.953, 12.013], [0.128, 0.532, 12.011], [-1.286, 6.089, 12.02], [1.938, 9.933, 12.024], [2.7, 6.961, 12.033], [-3.624, 7.141, 12.046], [-6.696, 10.792, 12.031], [-4.93, 12.54, 12.053], [-3.012, 4.329, 12.064], [1.087, 5.18, 12.084], [-3.376, 14.456, 12.109], [-1.929, 8.943, 12.146], [-0.375, 10.822, 12.169], [-0.606, 3.282, 12.156], [-2.59, 11.607, 12.213], [2.308, 8.436, 13.967], [0.685, 6.586, 13.996], [-6.263, 9.377, 14.001], [-3.261, 5.671, 14.01], [-5.581, 6.599, 14.011], [-1.631, 7.519, 14.018], [-0.948, 4.73, 14.014], [-0.253, 1.951, 14.017], [1.402, 3.802, 14.018], [-5.331, 13.996, 14.028], [0.014, 9.381, 14.04], [-3.731, 15.872, 14.039], [-3.96, 8.423, 14.046], [-2.994, 13.084, 14.044], [-4.671, 11.242, 14.058], [-2.567, 2.889, 14.063], [-0.69, 12.18, 14.088], [-2.344, 10.28, 14.106], [-2.898, 4.27, 16.046], [-3.609, 7.054, 16.026], [-5.932, 7.98, 16.034], [-1.978, 8.908, 16.041], [-4.319, 9.833, 16.054], [-6.631, 10.759, 16.041], [-0.578, 3.343, 16.031], [-0.356, 10.763, 16.055], [-2.681, 11.688, 16.063], [-4.997, 12.622, 16.027], [1.038, 5.2, 16.029], [-1.281, 6.127, 16.032], [-5.226, 5.2, 16.042], [-3.375, 14.482, 16.037], [2.652, 7.05, 16.031], [0.349, 7.98, 16.02], [0.104, 0.554, 16.013], [1.97, 9.835, 16.039], [-3.255, 5.661, 18.033], [-3.96, 8.445, 18.033], [-6.291, 9.369, 18.033], [-2.335, 10.301, 18.043], [-4.665, 11.227, 18.047], [1.386, 3.805, 18.037], [-0.924, 4.735, 18.037], [-0.704, 12.158, 18.047], [-3.038, 13.083, 18.045], [-5.346, 14.013, 18.044], [0.694, 6.589, 18.033], [-1.631, 7.514, 18.023], [-5.588, 6.587, 18.036], [-3.729, 15.868, 18.032], [2.315, 8.444, 18.029], [-0.005, 9.372, 18.037], [-0.239, 1.95, 18.043], [-2.548, 2.877, 18.035], [-3.622, 7.053, 20.021], [-4.326, 9.839, 20.028], [-6.622, 10.765, 20.066], [-2.7, 11.69, 20.043], [-5.016, 12.614, 20.058], [1.05, 5.197, 20.054], [-1.27, 6.129, 20.018], [-5.242, 5.191, 20.03], [-3.385, 14.467, 20.066], [2.665, 7.049, 20.046], [0.349, 7.982, 20.022], [-1.988, 8.916, 20.032], [-5.94, 7.98, 20.033], [0.098, 0.553, 20.039], [1.969, 9.837, 20.039], [-0.347, 10.776, 20.026], [-0.571, 3.346, 20.04], [-2.899, 4.272, 20.028]]}, "structure_relaxed_in_r2scan": {"lattice_angstrom": [[4.176, 8.351, 0.0], [-8.351, 8.351, 0.0], [-3.126, -2.468, 38.707]], "species": ["Cr", "Cr", "Cr", "Cr", "Cr", "Cr", "Cr", "Cr", "Cr", "Cr", "Cr", "Cr", "Cr", "Cr", "Cr", "Cr", "Cr", "Cr", "Cr", "Cr", "Cr", "Cr", "Cr", "Cr", "Cr", "Cr", "Cr", "Cr", "Cr", "Cr", "Cr", "Cr", "Cr", "Cr", "Cr", "Ga", "As", "As", "As", "As", "As", "As", "Ga", "Ga", "Ga", "Ga", "Ga", "Sb", "Sb", "Sb", "Sb", "Sb", "Sb", "Ga", "Ga", "Ga", "Ga", "Ga", "Ga", "As", "As", "As", "As", "As", "As", "Ga", "Ga", "Ga", "Ga", "Ga", "Ga", "Sb", "Sb", "Sb", "Sb", "Sb", "Sb", "Ga", "Ga", "Ga", "Ga", "Ga", "Ga", "As", "As", "As", "As", "As", "As", "Ga", "Ga", "Ga", "Ga", "Ga", "Ga", "Sb", "Sb", "Sb", "Sb", "Sb", "Sb", "Ga", "Ga", "Ga", "Ga", "Ga", "Ga", "As", "As", "As", "As", "As", "As", "Ga", "Ga", "Ga", "Ga", "Ga", "Ga", "Sb", "Sb", "Sb", "Sb", "Sb", "Sb", "Ga", "Ga", "Ga", "Ga", "Ga", "Ga", "Ga", "Ga", "Ga", "As", "As", "As", "As", "As", "Cr", "Cr", "Cr", "Cr", "Cr", "Cr", "Cr", "Cr", "Cr", "Cr", "Cr", "Cr", "Cr", "Cr", "Cr", "Cr", "Cr", "Cr", "Cr", "Cr", "Cr", "Cr", "Cr", "Cr", "Cr", "Cr", "Cr", "Cr", "Cr", "Cr", "Cr", "Cr", "Cr", "Cr", "Cr", "Cr", "Cr", "Cr", "Cr", "Cr", "Cr", "Cr", "Cr", "Cr", "Cr", "Cr", "Cr", "Cr", "Cr", "Cr", "Cr", "Cr", "Cr", "Cr", "Cr", "Cr", "Cr", "Cr", "Cr", "Cr", "Cr", "Cr", "Cr", "Cr", "Cr", "Cr", "Cr", "Cr", "Cr", "Cr", "Cr", "Cr", "Cr", "Cr", "Cr", "Cr", "Cr", "Cr", "Cr", "Cr", "Cr", "Cr", "Cr", "Cr", "Cr", "Cr", "Cr", "Cr", "Cr"], "cartesian_positions_angstrom": [[1.509, 10.002, -16.806], [-0.1, 8.138, -16.796], [-3.359, 4.387, -16.817], [-1.768, 6.261, -16.797], [-0.845, 10.874, -16.78], [-1.045, 3.496, -16.801], [-3.141, 11.836, -16.783], [2.223, 7.227, -16.771], [0.617, 5.358, -16.766], [-0.332, 0.712, -16.774], [-4.754, 9.964, -16.744], [-2.433, 9.052, -16.758], [-5.463, 12.778, -16.77], [1.276, 2.586, -16.764], [-4.082, 7.223, -16.765], [-1.498, 13.686, -16.732], [-6.389, 8.127, -16.74], [-3.845, 14.643, -16.701], [1.841, 8.689, -14.903], [-1.323, 4.912, -14.888], [0.255, 6.742, -14.865], [-0.704, 2.095, -14.872], [-5.049, 11.358, -14.861], [-1.2, 12.202, -14.869], [-1.991, 7.631, -14.851], [-0.454, 9.465, -14.823], [1.09, 11.421, -14.838], [-6.756, 9.525, -14.797], [-2.806, 10.459, -14.777], [2.565, 5.807, -14.754], [0.877, 3.967, -14.777], [-4.388, 8.496, -14.732], [-3.536, 13.199, -14.744], [-6.081, 6.698, -14.747], [-4.163, 16.03, -14.715], [-3.703, 5.779, -14.651], [1.684, 7.463, -12.922], [-1.606, 3.438, -12.95], [-5.978, 12.503, -12.87], [-2.196, 8.933, -12.876], [-1.901, 13.293, -12.887], [-6.144, 8.14, -12.831], [0.47, 1.959, -12.682], [-0.79, 6.104, -12.728], [-4.477, 10.246, -12.698], [-0.372, 10.982, -12.712], [-4.382, 14.494, -12.543], [-3.883, 6.259, -10.318], [0.651, 10.504, -10.311], [-0.957, 6.269, -10.141], [0.656, 2.073, -10.068], [-3.35, 14.628, -10.141], [-4.804, 10.389, -10.055], [-0.169, 8.485, -8.838], [-4.136, 4.172, -8.71], [-4.22, 12.619, -8.704], [-0.061, 4.23, -8.663], [-4.161, 16.607, -8.636], [-4.227, 8.215, -8.588], [-2.087, 12.48, -7.329], [-6.284, 8.313, -7.182], [-6.293, 12.628, -7.286], [2.005, 8.345, -7.403], [-2.1, 4.126, -7.229], [-2.12, 8.416, -7.262], [-2.087, 10.468, -5.89], [-6.265, 6.19, -5.897], [-6.265, 10.477, -5.913], [2.082, 6.337, -5.912], [2.084, 10.379, -5.919], [-2.081, 6.273, -5.922], [0.0, 10.439, -4.326], [-4.176, 6.264, -4.326], [-4.176, 10.439, -4.326], [-4.176, 14.615, -4.326], [0.0, 2.088, -4.326], [0.0, 6.264, -4.326], [-4.176, 4.176, -2.748], [-4.176, 8.351, -2.748], [-4.176, 12.527, -2.748], [0.0, 0.0, -2.748], [0.0, 4.176, -2.748], [0.0, 8.351, -2.748], [-2.088, 12.527, -1.374], [-6.264, 8.351, -1.374], [-6.264, 12.527, -1.374], [2.088, 8.351, -1.374], [-2.088, 4.176, -1.374], [-2.088, 8.351, -1.374], [-2.088, 10.439, 0.0], [-6.264, 6.264, 0.0], [-6.264, 10.439, 0.0], [2.088, 6.264, 0.0], [2.088, 10.439, 0.0], [-2.088, 6.264, 0.0], [0.0, 10.439, 1.579], [-4.176, 6.264, 1.579], [-4.176, 10.439, 1.579], [-4.176, 14.615, 1.579], [0.0, 2.088, 1.579], [0.0, 6.264, 1.579], [-4.176, 4.176, 3.158], [-4.176, 8.351, 3.158], [-4.176, 12.527, 3.158], [0.0, 0.0, 3.158], [0.0, 4.176, 3.158], [0.0, 8.351, 3.158], [-2.088, 12.527, 4.531], [-6.264, 8.351, 4.531], [-6.264, 12.527, 4.531], [2.088, 8.351, 4.531], [-2.088, 4.176, 4.531], [-2.088, 8.351, 4.531], [-2.219, 10.446, 5.964], [-6.258, 6.246, 5.92], [-6.082, 10.414, 5.886], [2.116, 6.299, 5.873], [2.018, 10.42, 5.937], [-2.188, 6.283, 5.969], [0.065, 1.81, 7.321], [0.044, 6.813, 7.378], [-4.172, 14.842, 7.514], [-4.194, 9.978, 7.639], [-4.263, 5.841, 7.603], [-0.093, 10.455, 7.611], [-0.212, 4.263, 8.094], [-4.422, 12.417, 8.49], [-0.036, 12.28, 9.916], [-4.939, 7.011, 9.903], [-3.454, 15.848, 9.984], [0.414, 6.423, 10.014], [0.104, 1.953, 10.004], [-0.442, 9.515, 10.052], [-1.605, 4.311, 10.088], [1.899, 3.987, 10.042], [2.168, 8.452, 10.126], [-2.169, 7.439, 10.135], [-2.807, 13.003, 10.279], [-4.318, 9.815, 11.95], [-5.194, 5.174, 12.057], [0.359, 8.018, 12.062], [-5.967, 7.937, 12.039], [0.107, 0.527, 12.029], [-1.247, 6.102, 12.034], [1.951, 9.944, 12.009], [2.702, 6.96, 12.018], [-3.623, 7.124, 12.07], [-6.665, 10.813, 12.054], [-4.917, 12.55, 12.013], [-2.968, 4.316, 12.109], [1.086, 5.204, 12.055], [-3.389, 14.458, 12.111], [-1.929, 8.945, 12.125], [-0.34, 10.782, 12.158], [-0.569, 3.292, 12.151], [-2.614, 11.636, 12.202], [2.326, 8.449, 14.0], [0.706, 6.605, 14.004], [-6.242, 9.371, 13.985], [-3.243, 5.675, 14.02], [-5.587, 6.582, 14.007], [-1.611, 7.51, 14.023], [-0.907, 4.742, 14.028], [-0.248, 1.954, 14.002], [1.412, 3.801, 14.011], [-5.33, 13.997, 14.013], [0.037, 9.38, 14.019], [-3.732, 15.874, 14.028], [-3.941, 8.417, 14.051], [-3.004, 13.079, 14.05], [-4.658, 11.25, 14.044], [-2.546, 2.899, 14.056], [-0.696, 12.182, 14.083], [-2.339, 10.272, 14.074], [-2.885, 4.274, 16.013], [-3.602, 7.052, 15.999], [-5.923, 7.982, 16.001], [-1.957, 8.907, 16.011], [-4.304, 9.834, 16.04], [-6.622, 10.761, 15.997], [-0.564, 3.348, 16.006], [-0.353, 10.767, 16.022], [-2.678, 11.693, 16.035], [-4.989, 12.622, 16.001], [1.058, 5.196, 16.005], [-1.269, 6.125, 16.003], [-5.218, 5.206, 16.012], [-3.367, 14.481, 16.007], [2.666, 7.051, 15.999], [0.363, 7.978, 15.995], [0.127, 0.553, 15.991], [1.985, 9.837, 16.003], [-3.245, 5.66, 17.986], [-3.947, 8.45, 17.98], [-6.278, 9.372, 17.991], [-2.319, 10.308, 17.997], [-4.655, 11.225, 17.982], [1.398, 3.805, 17.983], [-0.914, 4.735, 17.982], [-0.692, 12.159, 17.98], [-3.025, 13.08, 17.991], [-5.33, 14.021, 17.993], [0.706, 6.592, 17.982], [-1.622, 7.515, 17.968], [-5.577, 6.593, 17.986], [-3.714, 15.872, 17.974], [2.327, 8.452, 17.98], [0.003, 9.372, 17.983], [-0.224, 1.952, 17.986], [-2.536, 2.886, 17.982], [-3.598, 7.054, 19.95], [-4.304, 9.839, 19.946], [-6.603, 10.762, 19.986], [-2.678, 11.693, 19.938], [-5.007, 12.616, 19.983], [1.055, 5.201, 19.973], [-1.261, 6.125, 19.949], [-5.222, 5.193, 19.956], [-3.364, 14.469, 19.992], [2.682, 7.046, 19.964], [0.355, 7.982, 19.946], [-1.981, 8.915, 19.959], [-5.925, 7.976, 19.956], [0.111, 0.556, 19.967], [1.981, 9.827, 19.961], [-0.326, 10.773, 19.947], [-0.559, 3.343, 19.967], [-2.891, 4.266, 19.953]]}}, {"contact_face": "(110)", "contact_strains_percent": [4.4, -1.6], "area_angstrom2": 69.7, "formula": "As17Cr77Ga32Sb17", "electron_barrier_eV": 0.13, "hole_barrier_eV": 0.28, "interface_energy_J_per_m2": 1.57, "rough_electron_barriers_at_the_semiconductors_upper_and_lower_faces_from_the_field_in_its_middle_eV": [0.02, 0.24], "depth_of_the_deepest_atom_whose_bonding_differs_from_the_bulks_angstrom": 4.4, "k_mesh": [4, 4, 1], "largest_force_eV_per_angstrom": 0.096, "relaxation_settled": true, "thickest_mixed_layer_angstrom": 0.1, "contact_atoms": 77, "contact_atoms_over_3.6_angstrom_from_the_semiconductors": 39, "structure_from_the_learned_potential": {"lattice_angstrom": [[8.351, 0.0, 0.0], [0.0, 8.351, 0.0], [-1.532, 2.983, 36.878]], "species": ["Cr", "Cr", "Cr", "Cr", "Cr", "Cr", "Cr", "Cr", "Cr", "Cr", "Cr", "Cr", "Cr", "Cr", "Cr", "Cr", "Cr", "Cr", "Cr", "Cr", "Ga", "Ga", "Ga", "Ga", "Sb", "Sb", "Sb", "Sb", "Ga", "Ga", "Ga", "Ga", "As", "As", "As", "As", "Ga", "Ga", "Ga", "Ga", "Sb", "Sb", "Sb", "Sb", "Ga", "Ga", "Ga", "Ga", "As", "As", "As", "As", "Ga", "Ga", "Ga", "Ga", "Sb", "Sb", "Sb", "Sb", "Ga", "Ga", "Ga", "Ga", "As", "As", "As", "As", "Ga", "Ga", "Ga", "Ga", "Sb", "Sb", "Sb", "Sb", "Ga", "Sb", "Ga", "Ga", "Ga", "As", "As", "Cr", "As", "As", "Cr", "As", "Cr", "Cr", "Cr", "Cr", "Cr", "Cr", "Cr", "Cr", "Cr", "Cr", "Cr", "Cr", "Cr", "Cr", "Cr", "Cr", "Cr", "Cr", "Cr", "Cr", "Cr", "Cr", "Cr", "Cr", "Cr", "Cr", "Cr", "Cr", "Cr", "Cr", "Cr", "Cr", "Cr", "Cr", "Cr", "Cr", "Cr", "Cr", "Cr", "Cr", "Cr", "Cr", "Cr", "Cr", "Cr", "Cr", "Cr", "Cr", "Cr", "Cr", "Cr", "Cr", "Cr", "Cr", "Cr"], "cartesian_positions_angstrom": [[6.256, 2.096, -14.701], [2.08, 2.096, -14.701], [2.079, 4.915, -14.672], [6.255, 4.915, -14.672], [6.255, 7.629, -14.668], [2.079, 7.629, -14.667], [8.344, 3.488, -14.582], [4.169, 3.487, -14.579], [4.17, 0.705, -14.579], [8.345, 0.705, -14.578], [8.342, 6.272, -14.553], [4.166, 6.271, -14.553], [8.346, 4.887, -12.764], [4.17, 4.888, -12.764], [8.345, 7.653, -12.76], [4.17, 7.653, -12.76], [8.345, 2.098, -12.721], [4.169, 2.098, -12.721], [6.254, 6.274, -12.548], [2.078, 6.274, -12.548], [6.258, 0.666, -12.472], [2.082, 0.666, -12.471], [2.082, 3.526, -12.472], [6.257, 3.527, -12.472], [8.338, 6.267, -10.47], [4.163, 6.267, -10.47], [8.341, 2.091, -10.202], [4.174, 2.091, -10.202], [4.175, 8.305, -8.676], [8.349, 8.304, -8.676], [0.005, 4.23, -8.676], [4.182, 4.23, -8.676], [6.262, 8.316, -7.294], [6.268, 4.219, -7.294], [2.086, -0.035, -7.295], [2.092, 4.218, -7.296], [6.264, 6.268, -5.89], [6.264, 2.092, -5.93], [2.088, 6.268, -5.89], [2.088, 2.092, -5.93], [8.351, 6.264, -4.326], [0.0, 2.088, -4.326], [4.176, 6.264, -4.326], [4.176, 2.088, -4.326], [0.0, 0.0, -2.748], [0.0, 4.176, -2.748], [4.176, 0.0, -2.748], [4.176, 4.176, -2.748], [6.264, 8.351, -1.374], [6.264, 4.176, -1.374], [2.088, 0.0, -1.374], [2.088, 4.176, -1.374], [6.264, 6.264, 0.0], [6.264, 2.088, 0.0], [2.088, 6.264, 0.0], [2.088, 2.088, 0.0], [8.351, 6.264, 1.579], [0.0, 2.088, 1.579], [4.176, 6.264, 1.579], [4.176, 2.088, 1.579], [0.0, 0.0, 3.158], [0.0, 4.176, 3.158], [4.176, 0.0, 3.158], [4.176, 4.176, 3.158], [6.264, 8.351, 4.531], [6.264, 4.176, 4.531], [2.088, 0.0, 4.531], [2.088, 4.176, 4.531], [6.144, 6.239, 5.969], [6.332, 2.082, 5.927], [2.101, 6.225, 5.917], [2.082, 2.107, 5.896], [-0.032, 5.443, 7.507], [4.201, 2.193, 7.54], [4.05, 7.016, 7.445], [0.084, 2.559, 7.552], [4.393, 4.67, 8.267], [8.226, 8.021, 10.048], [8.238, 5.043, 10.219], [1.119, 2.457, 10.203], [3.981, 2.059, 10.226], [5.413, 7.998, 10.388], [5.464, 4.855, 10.433], [4.685, 6.451, 12.198], [2.629, 4.949, 12.245], [2.634, 8.004, 12.258], [0.494, 6.538, 12.315], [6.829, 2.307, 12.306], [0.538, 9.313, 12.339], [2.618, 2.294, 12.318], [4.762, 9.261, 12.386], [0.53, 3.713, 12.322], [4.722, 3.605, 12.364], [6.854, 7.897, 12.406], [6.872, 5.059, 12.387], [6.783, 6.471, 14.255], [4.707, 5.077, 14.272], [4.711, 7.861, 14.29], [2.646, 6.472, 14.3], [0.573, 7.863, 14.291], [0.577, 5.084, 14.302], [0.539, 2.3, 14.316], [4.726, 2.293, 14.336], [6.817, 9.244, 14.362], [6.812, 3.712, 14.353], [2.638, 9.283, 14.368], [2.632, 3.667, 14.359], [4.723, 3.69, 16.311], [0.547, 3.693, 16.309], [6.808, 5.084, 16.28], [4.732, 6.471, 16.298], [2.642, 5.084, 16.282], [0.536, 6.472, 16.289], [6.814, 7.861, 16.282], [4.725, 9.252, 16.315], [2.638, 7.861, 16.284], [0.55, 9.254, 16.316], [6.814, 2.298, 16.31], [2.633, 2.298, 16.293], [4.724, 5.082, 18.274], [0.548, 5.082, 18.273], [6.812, 6.472, 18.312], [4.724, 7.862, 18.263], [2.634, 6.472, 18.294], [0.548, 7.861, 18.264], [6.812, 9.255, 18.302], [4.721, 2.297, 18.273], [2.636, 9.254, 18.309], [0.551, 2.296, 18.27], [6.812, 3.688, 18.304], [2.635, 3.69, 18.31], [4.721, 6.465, 20.313], [0.551, 6.465, 20.314], [6.812, 7.86, 20.244], [4.725, 9.255, 20.319], [2.636, 7.861, 20.245], [0.547, 9.255, 20.319], [6.812, 2.3, 20.249], [4.725, 3.694, 20.316], [2.636, 2.3, 20.249], [0.547, 3.694, 20.316], [6.812, 5.081, 20.247], [2.636, 5.08, 20.248]]}, "structure_relaxed_in_r2scan": {"lattice_angstrom": [[8.351, 0.0, 0.0], [0.0, 8.351, 0.0], [-1.539, 2.99, 36.819]], "species": ["Cr", "Cr", "Cr", "Cr", "Cr", "Cr", "Cr", "Cr", "Cr", "Cr", "Cr", "Cr", "Cr", "Cr", "Cr", "Cr", "Cr", "Cr", "Cr", "Cr", "Ga", "Ga", "Ga", "Ga", "Sb", "Sb", "Sb", "Sb", "Ga", "Ga", "Ga", "Ga", "As", "As", "As", "As", "Ga", "Ga", "Ga", "Ga", "Sb", "Sb", "Sb", "Sb", "Ga", "Ga", "Ga", "Ga", "As", "As", "As", "As", "Ga", "Ga", "Ga", "Ga", "Sb", "Sb", "Sb", "Sb", "Ga", "Ga", "Ga", "Ga", "As", "As", "As", "As", "Ga", "Ga", "Ga", "Ga", "Sb", "Sb", "Sb", "Sb", "Ga", "Sb", "Ga", "Ga", "Ga", "As", "As", "Cr", "As", "As", "Cr", "As", "Cr", "Cr", "Cr", "Cr", "Cr", "Cr", "Cr", "Cr", "Cr", "Cr", "Cr", "Cr", "Cr", "Cr", "Cr", "Cr", "Cr", "Cr", "Cr", "Cr", "Cr", "Cr", "Cr", "Cr", "Cr", "Cr", "Cr", "Cr", "Cr", "Cr", "Cr", "Cr", "Cr", "Cr", "Cr", "Cr", "Cr", "Cr", "Cr", "Cr", "Cr", "Cr", "Cr", "Cr", "Cr", "Cr", "Cr", "Cr", "Cr", "Cr", "Cr", "Cr", "Cr", "Cr", "Cr"], "cartesian_positions_angstrom": [[6.258, 2.094, -14.672], [2.081, 2.093, -14.671], [2.082, 4.922, -14.635], [6.258, 4.922, -14.636], [6.257, 7.616, -14.631], [2.082, 7.616, -14.628], [8.346, 3.49, -14.57], [4.17, 3.49, -14.559], [4.169, 0.697, -14.567], [8.345, 0.697, -14.563], [8.346, 6.27, -14.616], [4.169, 6.269, -14.618], [8.346, 4.921, -12.818], [4.17, 4.919, -12.813], [8.345, 7.618, -12.813], [4.17, 7.622, -12.815], [8.347, 2.093, -12.734], [4.168, 2.096, -12.728], [6.257, 6.269, -12.543], [2.082, 6.271, -12.544], [6.257, 0.656, -12.452], [2.082, 0.656, -12.447], [2.082, 3.534, -12.452], [6.258, 3.533, -12.457], [8.346, 6.265, -10.478], [4.173, 6.268, -10.478], [8.327, 2.089, -10.215], [4.194, 2.092, -10.21], [4.177, 8.303, -8.69], [8.348, 8.302, -8.692], [-0.003, 4.229, -8.692], [4.177, 4.231, -8.69], [6.263, 8.306, -7.293], [6.264, 4.225, -7.293], [2.086, -0.042, -7.298], [2.087, 4.222, -7.298], [6.264, 6.265, -5.887], [6.263, 2.09, -5.94], [2.088, 6.266, -5.891], [2.088, 2.09, -5.941], [8.351, 6.264, -4.326], [0.0, 2.088, -4.326], [4.176, 6.264, -4.326], [4.176, 2.088, -4.326], [0.0, 0.0, -2.748], [0.0, 4.176, -2.748], [4.176, 0.0, -2.748], [4.176, 4.176, -2.748], [6.264, 8.351, -1.374], [6.264, 4.176, -1.374], [2.088, 0.0, -1.374], [2.088, 4.176, -1.374], [6.264, 6.264, 0.0], [6.264, 2.088, 0.0], [2.088, 6.264, 0.0], [2.088, 2.088, 0.0], [8.351, 6.264, 1.579], [0.0, 2.088, 1.579], [4.176, 6.264, 1.579], [4.176, 2.088, 1.579], [0.0, 0.0, 3.158], [0.0, 4.176, 3.158], [4.176, 0.0, 3.158], [4.176, 4.176, 3.158], [6.264, 8.351, 4.531], [6.264, 4.176, 4.531], [2.088, 0.0, 4.531], [2.088, 4.176, 4.531], [6.18, 6.235, 5.983], [6.342, 2.085, 5.947], [2.105, 6.225, 5.93], [2.087, 2.109, 5.911], [-0.009, 5.46, 7.537], [4.209, 2.132, 7.554], [4.064, 7.041, 7.454], [0.093, 2.568, 7.573], [4.429, 4.662, 8.22], [8.249, 8.008, 10.077], [8.284, 5.046, 10.236], [1.082, 2.417, 10.229], [3.961, 2.122, 10.244], [5.406, 7.981, 10.371], [5.485, 4.894, 10.412], [4.681, 6.446, 12.188], [2.619, 4.918, 12.29], [2.624, 8.04, 12.301], [0.597, 6.54, 12.283], [6.803, 2.306, 12.328], [0.506, 9.301, 12.357], [2.612, 2.292, 12.3], [4.75, 9.244, 12.374], [0.505, 3.717, 12.33], [4.724, 3.64, 12.351], [6.826, 7.903, 12.404], [6.856, 5.049, 12.398], [6.794, 6.475, 14.243], [4.674, 5.085, 14.258], [4.677, 7.858, 14.276], [2.641, 6.473, 14.326], [0.59, 7.868, 14.284], [0.588, 5.095, 14.284], [0.497, 2.308, 14.306], [4.753, 2.296, 14.31], [6.81, 9.236, 14.36], [6.802, 3.721, 14.35], [2.623, 9.293, 14.38], [2.62, 3.659, 14.37], [4.714, 3.694, 16.281], [0.54, 3.698, 16.288], [6.803, 5.087, 16.254], [4.739, 6.472, 16.276], [2.632, 5.092, 16.282], [0.523, 6.477, 16.271], [6.807, 7.862, 16.252], [4.715, 9.255, 16.289], [2.631, 7.858, 16.281], [0.542, 9.261, 16.295], [6.808, 2.301, 16.319], [2.626, 2.302, 16.274], [4.721, 5.087, 18.243], [0.538, 5.086, 18.242], [6.808, 6.476, 18.281], [4.723, 7.862, 18.236], [2.631, 6.476, 18.256], [0.54, 7.862, 18.238], [6.803, 9.26, 18.258], [4.705, 2.305, 18.253], [2.632, 9.256, 18.278], [0.554, 2.304, 18.25], [6.802, 3.69, 18.259], [2.631, 3.693, 18.277], [4.712, 6.468, 20.268], [0.549, 6.468, 20.269], [6.806, 7.854, 20.204], [4.722, 9.259, 20.249], [2.631, 7.86, 20.206], [0.539, 9.259, 20.247], [6.807, 2.309, 20.208], [4.722, 3.697, 20.263], [2.629, 2.309, 20.214], [0.537, 3.698, 20.262], [6.806, 5.085, 20.195], [2.63, 5.084, 20.195]]}}, {"contact_face": "(100)", "contact_strains_percent": [-1.6, -1.6], "area_angstrom2": 69.7, "formula": "As17Cr78Ga34Sb16", "electron_barrier_eV": 0.09, "hole_barrier_eV": 0.32, "interface_energy_J_per_m2": 1.59, "depth_of_the_deepest_atom_whose_bonding_differs_from_the_bulks_angstrom": 4.3, "k_mesh": [4, 4, 1], "largest_force_eV_per_angstrom": 0.069, "relaxation_settled": true, "thickest_mixed_layer_angstrom": 0.0, "contact_atoms": 78, "contact_atoms_over_3.6_angstrom_from_the_semiconductors": 42, "structure_from_the_learned_potential": {"lattice_angstrom": [[8.351, 0.0, 0.0], [0.0, 8.351, 0.0], [0.023, -0.383, 36.024]], "species": ["Cr", "Cr", "Cr", "Cr", "Cr", "Cr", "Cr", "Cr", "Cr", "Cr", "Cr", "Cr", "Cr", "Cr", "Cr", "Cr", "Cr", "Cr", "Cr", "Cr", "Cr", "Cr", "Cr", "Ga", "Ga", "Ga", "Ga", "As", "Sb", "Sb", "Sb", "Sb", "Ga", "Ga", "Ga", "Ga", "As", "As", "As", "As", "Ga", "Ga", "Ga", "Ga", "Sb", "Sb", "Sb", "Sb", "Ga", "Ga", "Ga", "Ga", "As", "As", "As", "As", "Ga", "Ga", "Ga", "Ga", "Sb", "Sb", "Sb", "Sb", "Ga", "Ga", "Ga", "Ga", "As", "As", "As", "As", "Ga", "Ga", "Ga", "Ga", "Sb", "Sb", "Sb", "Sb", "Ga", "Ga", "Ga", "As", "As", "Ga", "Ga", "As", "As", "Ga", "Cr", "Cr", "Cr", "Cr", "Cr", "Cr", "Cr", "Cr", "Cr", "Cr", "Cr", "Cr", "Cr", "Cr", "Cr", "Cr", "Cr", "Cr", "Cr", "Cr", "Cr", "Cr", "Cr", "Cr", "Cr", "Cr", "Cr", "Cr", "Cr", "Cr", "Cr", "Cr", "Cr", "Cr", "Cr", "Cr", "Cr", "Cr", "Cr", "Cr", "Cr", "Cr", "Cr", "Cr", "Cr", "Cr", "Cr", "Cr", "Cr", "Cr", "Cr", "Cr", "Cr", "Cr", "Cr"], "cartesian_positions_angstrom": [[4.849, 8.044, -15.605], [4.843, 5.248, -15.559], [2.07, 2.469, -15.563], [7.632, 5.254, -15.535], [2.057, 5.249, -15.547], [7.634, 2.468, -15.529], [7.63, 8.04, -15.543], [2.061, 8.04, -15.552], [4.853, 2.472, -15.516], [0.684, 6.656, -14.214], [3.452, 1.08, -14.199], [3.475, 6.665, -14.18], [6.231, 1.06, -14.147], [3.438, 3.855, -14.134], [0.686, 1.108, -14.145], [6.206, 6.635, -14.095], [6.264, 3.885, -14.052], [0.667, 3.842, -14.058], [4.771, 7.963, -12.823], [4.77, 5.264, -12.774], [7.766, 5.417, -12.737], [7.64, 2.376, -12.72], [2.106, 2.373, -12.73], [2.088, 8.07, -12.607], [4.81, 2.387, -12.546], [7.598, 8.049, -12.555], [2.073, 5.251, -12.527], [6.37, 4.018, -11.386], [3.875, 6.31, -10.427], [0.341, 6.177, -10.32], [0.47, 2.125, -10.315], [3.521, 2.161, -10.181], [0.098, -0.002, -8.735], [4.08, 0.01, -8.712], [4.111, 4.283, -8.654], [0.103, 4.164, -8.609], [6.266, 8.36, -7.43], [6.271, 4.17, -7.361], [2.084, -0.024, -7.22], [2.11, 4.201, -7.172], [6.265, 6.27, -5.96], [6.26, 2.084, -5.951], [2.085, 6.271, -5.848], [2.093, 2.085, -5.872], [8.351, 6.264, -4.326], [0.0, 2.088, -4.326], [4.176, 6.264, -4.326], [4.176, 2.088, -4.326], [0.0, 0.0, -2.748], [0.0, 4.176, -2.748], [4.176, 0.0, -2.748], [4.176, 4.176, -2.748], [6.264, 8.351, -1.374], [6.264, 4.176, -1.374], [2.088, 0.0, -1.374], [2.088, 4.176, -1.374], [6.264, 6.264, 0.0], [6.264, 2.088, 0.0], [2.088, 6.264, 0.0], [2.088, 2.088, 0.0], [8.351, 6.264, 1.579], [0.0, 2.088, 1.579], [4.176, 6.264, 1.579], [4.176, 2.088, 1.579], [0.0, 0.0, 3.158], [0.0, 4.176, 3.158], [4.176, 0.0, 3.158], [4.176, 4.176, 3.158], [6.264, 8.351, 4.531], [6.264, 4.176, 4.531], [2.088, 0.0, 4.531], [2.088, 4.176, 4.531], [6.263, 6.264, 5.901], [6.209, 2.094, 5.972], [2.087, 6.262, 5.904], [2.111, 2.081, 5.936], [4.107, 2.853, 7.504], [4.174, 6.295, 7.563], [0.045, 1.304, 7.443], [-0.001, 6.191, 7.552], [4.628, 0.43, 8.267], [7.887, 3.71, 8.273], [3.515, 6.085, 10.244], [6.128, 3.58, 10.236], [3.359, 0.766, 10.413], [0.636, 0.707, 10.242], [0.661, 6.358, 10.273], [6.27, 0.609, 10.323], [0.939, 3.495, 10.35], [6.262, 6.253, 10.514], [3.544, 3.389, 10.566], [2.098, 7.643, 11.895], [7.59, 2.183, 11.847], [4.799, 7.691, 11.937], [4.912, 2.06, 11.896], [7.71, 4.787, 11.921], [2.109, 4.888, 11.933], [7.656, 7.699, 11.971], [4.839, 4.813, 11.972], [2.086, 2.1, 11.994], [6.273, 6.263, 13.287], [0.702, 6.268, 13.29], [0.691, 0.697, 13.291], [3.479, 6.262, 13.313], [6.278, 0.69, 13.335], [0.704, 3.484, 13.331], [6.271, 3.475, 13.342], [3.478, 0.691, 13.336], [3.484, 3.475, 13.357], [4.873, 7.649, 14.761], [7.658, 2.085, 14.756], [2.082, 7.651, 14.762], [4.874, 2.083, 14.763], [7.654, 7.654, 14.762], [7.661, 4.876, 14.762], [2.092, 4.872, 14.771], [2.086, 2.085, 14.782], [4.877, 4.87, 14.781], [6.265, 0.692, 16.179], [6.265, 6.26, 16.173], [6.268, 3.478, 16.192], [3.478, 0.692, 16.176], [3.482, 6.26, 16.173], [3.481, 3.476, 16.189], [0.694, 0.696, 16.17], [0.694, 6.263, 16.161], [0.697, 3.477, 16.191], [4.873, 2.086, 17.629], [4.872, 7.654, 17.599], [4.872, 4.867, 17.619], [2.087, 2.087, 17.615], [2.084, 7.652, 17.612], [2.086, 4.87, 17.621], [7.654, 2.086, 17.624], [7.655, 7.653, 17.617], [7.656, 4.87, 17.623], [3.479, 3.477, 19.037], [3.478, 0.694, 19.02], [3.479, 6.26, 19.025], [0.695, 3.478, 19.077], [0.693, 0.699, 19.037], [0.691, 6.261, 19.003], [6.266, 3.48, 19.063], [6.262, 0.695, 19.029], [6.26, 6.261, 19.056]]}, "structure_relaxed_in_r2scan": {"lattice_angstrom": [[8.351, 0.0, 0.0], [0.0, 8.351, 0.0], [0.037, -0.394, 36.054]], "species": ["Cr", "Cr", "Cr", "Cr", "Cr", "Cr", "Cr", "Cr", "Cr", "Cr", "Cr", "Cr", "Cr", "Cr", "Cr", "Cr", "Cr", "Cr", "Cr", "Cr", "Cr", "Cr", "Cr", "Ga", "Ga", "Ga", "Ga", "As", "Sb", "Sb", "Sb", "Sb", "Ga", "Ga", "Ga", "Ga", "As", "As", "As", "As", "Ga", "Ga", "Ga", "Ga", "Sb", "Sb", "Sb", "Sb", "Ga", "Ga", "Ga", "Ga", "As", "As", "As", "As", "Ga", "Ga", "Ga", "Ga", "Sb", "Sb", "Sb", "Sb", "Ga", "Ga", "Ga", "Ga", "As", "As", "As", "As", "Ga", "Ga", "Ga", "Ga", "Sb", "Sb", "Sb", "Sb", "Ga", "Ga", "Ga", "As", "As", "Ga", "Ga", "As", "As", "Ga", "Cr", "Cr", "Cr", "Cr", "Cr", "Cr", "Cr", "Cr", "Cr", "Cr", "Cr", "Cr", "Cr", "Cr", "Cr", "Cr", "Cr", "Cr", "Cr", "Cr", "Cr", "Cr", "Cr", "Cr", "Cr", "Cr", "Cr", "Cr", "Cr", "Cr", "Cr", "Cr", "Cr", "Cr", "Cr", "Cr", "Cr", "Cr", "Cr", "Cr", "Cr", "Cr", "Cr", "Cr", "Cr", "Cr", "Cr", "Cr", "Cr", "Cr", "Cr", "Cr", "Cr", "Cr", "Cr"], "cartesian_positions_angstrom": [[4.843, 8.046, -15.624], [4.84, 5.264, -15.584], [2.053, 2.479, -15.592], [7.619, 5.257, -15.55], [2.046, 5.256, -15.553], [7.624, 2.479, -15.561], [7.622, 8.04, -15.558], [2.062, 8.055, -15.599], [4.845, 2.485, -15.528], [0.662, 6.658, -14.216], [3.456, 1.095, -14.211], [3.475, 6.678, -14.185], [6.226, 1.071, -14.156], [3.426, 3.867, -14.16], [0.684, 1.119, -14.15], [6.193, 6.648, -14.096], [6.259, 3.908, -14.05], [0.653, 3.836, -14.087], [4.781, 8.0, -12.822], [4.748, 5.29, -12.796], [7.766, 5.429, -12.729], [7.637, 2.395, -12.756], [2.12, 2.354, -12.703], [2.087, 8.074, -12.634], [4.809, 2.409, -12.54], [7.599, 8.054, -12.566], [2.059, 5.238, -12.58], [6.33, 4.028, -11.35], [3.804, 6.308, -10.435], [0.43, 6.162, -10.312], [0.435, 2.122, -10.329], [3.473, 2.148, -10.178], [0.121, -0.01, -8.755], [4.082, 0.002, -8.711], [4.094, 4.278, -8.682], [0.102, 4.153, -8.621], [6.279, 8.353, -7.433], [6.263, 4.171, -7.366], [2.086, -0.034, -7.219], [2.106, 4.182, -7.171], [6.264, 6.268, -5.964], [6.262, 2.082, -5.96], [2.084, 6.257, -5.851], [2.094, 2.072, -5.874], [8.351, 6.264, -4.326], [0.0, 2.088, -4.326], [4.176, 6.264, -4.326], [4.176, 2.088, -4.326], [0.0, 0.0, -2.748], [0.0, 4.176, -2.748], [4.176, 0.0, -2.748], [4.176, 4.176, -2.748], [6.264, 8.351, -1.374], [6.264, 4.176, -1.374], [2.088, 0.0, -1.374], [2.088, 4.176, -1.374], [6.264, 6.264, 0.0], [6.264, 2.088, 0.0], [2.088, 6.264, 0.0], [2.088, 2.088, 0.0], [8.351, 6.264, 1.579], [0.0, 2.088, 1.579], [4.176, 6.264, 1.579], [4.176, 2.088, 1.579], [0.0, 0.0, 3.158], [0.0, 4.176, 3.158], [4.176, 0.0, 3.158], [4.176, 4.176, 3.158], [6.264, 8.351, 4.531], [6.264, 4.176, 4.531], [2.088, 0.0, 4.531], [2.088, 4.176, 4.531], [6.275, 6.263, 5.923], [6.231, 2.098, 5.975], [2.086, 6.261, 5.894], [2.115, 2.086, 5.952], [4.12, 2.885, 7.513], [4.162, 6.287, 7.555], [0.062, 1.276, 7.478], [0.024, 6.202, 7.561], [4.58, 0.444, 8.245], [7.91, 3.707, 8.289], [3.533, 6.05, 10.251], [6.132, 3.556, 10.283], [3.388, 0.725, 10.418], [0.645, 0.688, 10.292], [0.654, 6.36, 10.299], [6.28, 0.596, 10.351], [0.922, 3.507, 10.372], [6.26, 6.256, 10.534], [3.551, 3.385, 10.554], [2.109, 7.628, 11.931], [7.588, 2.168, 11.881], [4.814, 7.679, 11.981], [4.893, 2.048, 11.916], [7.697, 4.81, 11.96], [2.114, 4.875, 11.958], [7.651, 7.687, 12.028], [4.839, 4.803, 11.997], [2.088, 2.087, 11.989], [6.273, 6.26, 13.328], [0.696, 6.258, 13.306], [0.691, 0.685, 13.315], [3.474, 6.259, 13.333], [6.269, 0.686, 13.328], [0.694, 3.479, 13.313], [6.27, 3.47, 13.334], [3.476, 0.682, 13.326], [3.476, 3.473, 13.369], [4.875, 7.646, 14.789], [7.658, 2.081, 14.772], [2.083, 7.647, 14.785], [4.872, 2.078, 14.779], [7.656, 7.65, 14.791], [7.661, 4.87, 14.79], [2.09, 4.865, 14.788], [2.087, 2.082, 14.791], [4.873, 4.862, 14.8], [6.263, 0.692, 16.181], [6.266, 6.262, 16.192], [6.262, 3.476, 16.195], [3.478, 0.693, 16.18], [3.482, 6.258, 16.186], [3.476, 3.473, 16.195], [0.694, 0.696, 16.185], [0.695, 6.261, 16.168], [0.693, 3.475, 16.186], [4.874, 2.082, 17.649], [4.874, 7.649, 17.614], [4.873, 4.869, 17.632], [2.086, 2.084, 17.625], [2.085, 7.651, 17.623], [2.086, 4.866, 17.642], [7.656, 2.08, 17.628], [7.656, 7.647, 17.633], [7.659, 4.868, 17.639], [3.482, 3.477, 19.048], [3.483, 0.692, 19.034], [3.487, 6.26, 19.032], [0.697, 3.474, 19.077], [0.701, 0.706, 19.044], [0.695, 6.257, 19.005], [6.271, 3.481, 19.089], [6.27, 0.695, 19.046], [6.262, 6.259, 19.068]]}}, {"contact_face": "(110)", "contact_strains_percent": [4.4, -1.6], "area_angstrom2": 69.7, "formula": "As19Cr84Ga33Sb16", "electron_barrier_eV": 0.03, "hole_barrier_eV": 0.38, "interface_energy_J_per_m2": 1.62, "rough_electron_barriers_at_the_semiconductors_upper_and_lower_faces_from_the_field_in_its_middle_eV": [-0.12, 0.18], "k_mesh": [4, 2, 1], "largest_force_eV_per_angstrom": 0.134, "relaxation_settled": true, "thickest_mixed_layer_angstrom": 0.1, "contact_atoms": 84, "contact_atoms_over_3.6_angstrom_from_the_semiconductors": 56, "structure_from_the_learned_potential": {"lattice_angstrom": [[4.176, 4.176, 0.0], [-8.351, 8.351, 0.0], [4.635, -1.136, 38.714]], "species": ["Cr", "Cr", "Cr", "Cr", "Cr", "Cr", "Cr", "Cr", "Cr", "Cr", "Cr", "Cr", "Cr", "Cr", "Cr", "Cr", "Cr", "Cr", "Cr", "Cr", "Cr", "Cr", "Cr", "Cr", "As", "As", "As", "Cr", "Ga", "Ga", "Ga", "Ga", "Sb", "Sb", "Sb", "Sb", "Ga", "Ga", "Ga", "Ga", "As", "As", "As", "As", "Ga", "Ga", "Ga", "Ga", "Sb", "Sb", "Sb", "Sb", "Ga", "Ga", "Ga", "Ga", "As", "As", "As", "As", "Ga", "Ga", "Ga", "Ga", "Sb", "Sb", "Sb", "Sb", "Ga", "Ga", "Ga", "Ga", "As", "As", "As", "As", "Ga", "Ga", "Ga", "Ga", "Sb", "Sb", "Sb", "Sb", "Ga", "Ga", "Ga", "Ga", "Ga", "As", "As", "As", "Cr", "Cr", "Cr", "Cr", "Cr", "As", "Cr", "Cr", "Cr", "Cr", "Cr", "Cr", "Cr", "Cr", "Cr", "Cr", "Cr", "Cr", "Cr", "Cr", "Cr", "Cr", "Cr", "Cr", "Cr", "Cr", "Cr", "Cr", "Cr", "Cr", "Cr", "Cr", "Cr", "Cr", "Cr", "Cr", "Cr", "Cr", "Cr", "Cr", "Cr", "Cr", "Cr", "Cr", "Cr", "Cr", "Cr", "Cr", "Cr", "Cr", "Cr", "Cr", "Cr", "Cr", "Cr", "Cr", "Cr", "Cr", "Cr", "Cr"], "cartesian_positions_angstrom": [[-1.955, 2.053, -16.678], [0.503, 1.689, -16.662], [-0.223, 6.57, -16.666], [2.592, 3.784, -16.657], [-2.307, 4.481, -16.658], [-4.738, 4.82, -16.646], [0.131, 4.15, -16.652], [-7.496, 7.62, -16.637], [-5.081, 7.274, -16.607], [-2.994, 9.358, -16.601], [-2.643, 6.907, -16.599], [-5.409, 9.706, -16.594], [-0.552, 0.707, -14.772], [-3.356, 3.417, -14.75], [-6.082, 6.212, -14.719], [1.452, 2.767, -14.695], [-0.889, 3.087, -14.679], [1.159, 5.154, -14.657], [-1.22, 5.52, -14.642], [-3.706, 5.85, -14.607], [-4.041, 8.224, -14.59], [-1.595, 7.944, -14.57], [-4.384, 10.791, -14.55], [-6.441, 8.706, -14.545], [2.545, 3.934, -12.838], [-2.197, 4.211, -12.805], [-2.946, 9.512, -12.737], [-5.368, 9.89, -12.708], [0.018, 6.546, -12.675], [0.413, 1.66, -12.672], [-5.424, 7.326, -12.518], [-2.583, 6.827, -12.451], [-4.151, 6.39, -10.315], [-4.702, 10.382, -10.234], [-0.515, 2.065, -10.195], [0.695, 6.23, -10.15], [-4.09, 4.208, -8.743], [-4.244, 12.462, -8.702], [0.029, 4.153, -8.638], [-4.155, 8.4, -8.662], [-2.038, 8.377, -7.344], [-6.294, 8.319, -7.331], [2.083, 4.126, -7.232], [-2.062, 4.25, -7.277], [-2.08, 6.323, -5.904], [-6.261, 6.264, -5.922], [-6.274, 10.378, -5.897], [2.086, 6.278, -5.908], [0.0, 6.264, -4.326], [-4.176, 6.264, -4.326], [-4.176, 10.439, -4.326], [0.0, 2.088, -4.326], [-4.176, 4.176, -2.748], [-4.176, 8.351, -2.748], [0.0, 0.0, -2.748], [0.0, 4.176, -2.748], [-2.088, 8.351, -1.374], [-6.264, 8.351, -1.374], [2.088, 4.176, -1.374], [-2.088, 4.176, -1.374], [-2.088, 6.264, 0.0], [-6.264, 6.264, 0.0], [-6.264, 10.439, 0.0], [2.088, 6.264, 0.0], [0.0, 6.264, 1.579], [-4.176, 6.264, 1.579], [-4.176, 10.439, 1.579], [0.0, 2.088, 1.579], [-4.176, 4.176, 3.158], [-4.176, 8.351, 3.158], [0.0, 0.0, 3.158], [0.0, 4.176, 3.158], [-2.088, 8.351, 4.531], [-6.264, 8.351, 4.531], [2.088, 4.176, 4.531], [-2.088, 4.176, 4.531], [-2.178, 6.202, 5.957], [-6.197, 6.302, 5.919], [-6.257, 10.449, 5.894], [2.018, 6.261, 5.936], [-4.136, 11.139, 7.351], [-0.002, 1.503, 7.37], [-0.093, 6.402, 7.491], [-4.203, 6.141, 7.658], [-0.63, 8.318, 9.536], [-3.248, 7.312, 9.834], [-0.13, 5.512, 9.939], [-4.032, 11.308, 9.966], [0.041, 1.686, 10.008], [1.757, 3.757, 10.062], [-5.309, 8.944, 10.094], [-2.199, 3.9, 10.13], [-1.753, 7.529, 11.866], [-3.777, 5.461, 11.918], [-6.787, 8.26, 11.958], [3.37, 4.414, 11.956], [0.592, 7.173, 11.971], [-2.119, 9.978, 11.975], [-4.318, 7.774, 12.037], [1.344, 2.304, 12.047], [-1.158, 2.647, 12.074], [-1.476, 5.162, 12.066], [0.962, 4.802, 12.11], [-4.662, 10.233, 12.122], [-0.787, 8.585, 13.946], [2.013, 5.812, 13.971], [-3.565, 11.345, 13.986], [-2.866, 6.498, 13.988], [-0.087, 3.71, 13.997], [-5.65, 9.252, 14.012], [-5.284, 6.849, 14.009], [-3.207, 8.878, 14.004], [-2.529, 4.082, 14.019], [0.271, 1.253, 14.024], [2.344, 3.348, 14.023], [-0.45, 6.184, 14.025], [-4.607, 10.304, 16.022], [3.39, 4.396, 16.01], [-1.832, 7.534, 16.026], [-2.173, 9.956, 16.016], [-6.7, 8.212, 16.026], [1.298, 2.304, 16.017], [0.95, 4.749, 16.03], [0.598, 7.189, 16.007], [-3.92, 5.444, 16.023], [-4.259, 7.871, 16.012], [-1.136, 2.664, 16.027], [-1.485, 5.103, 16.017], [-3.571, 11.354, 18.031], [0.251, 1.265, 18.038], [-0.783, 8.566, 18.038], [-5.307, 6.824, 18.04], [-5.658, 9.264, 18.028], [2.341, 3.353, 18.036], [1.991, 5.793, 18.034], [-2.53, 4.049, 18.043], [-2.874, 6.481, 18.038], [-3.218, 8.916, 18.04], [-0.096, 3.704, 18.032], [-0.439, 6.138, 18.043], [-6.705, 8.219, 20.042], [1.29, 2.306, 20.037], [-3.91, 5.432, 20.068], [-4.265, 7.869, 20.043], [-4.619, 10.308, 20.042], [3.379, 4.401, 20.047], [-1.148, 2.662, 20.063], [-1.485, 5.088, 20.057], [-1.828, 7.515, 20.063], [-2.175, 9.952, 20.052], [0.942, 4.746, 20.061], [0.601, 7.175, 20.073]]}, "structure_relaxed_in_r2scan": {"lattice_angstrom": [[4.176, 4.176, 0.0], [-8.351, 8.351, 0.0], [4.632, -1.128, 38.525]], "species": ["Cr", "Cr", "Cr", "Cr", "Cr", "Cr", "Cr", "Cr", "Cr", "Cr", "Cr", "Cr", "Cr", "Cr", "Cr", "Cr", "Cr", "Cr", "Cr", "Cr", "Cr", "Cr", "Cr", "Cr", "As", "As", "As", "Cr", "Ga", "Ga", "Ga", "Ga", "Sb", "Sb", "Sb", "Sb", "Ga", "Ga", "Ga", "Ga", "As", "As", "As", "As", "Ga", "Ga", "Ga", "Ga", "Sb", "Sb", "Sb", "Sb", "Ga", "Ga", "Ga", "Ga", "As", "As", "As", "As", "Ga", "Ga", "Ga", "Ga", "Sb", "Sb", "Sb", "Sb", "Ga", "Ga", "Ga", "Ga", "As", "As", "As", "As", "Ga", "Ga", "Ga", "Ga", "Sb", "Sb", "Sb", "Sb", "Ga", "Ga", "Ga", "Ga", "Ga", "As", "As", "As", "Cr", "Cr", "Cr", "Cr", "Cr", "As", "Cr", "Cr", "Cr", "Cr", "Cr", "Cr", "Cr", "Cr", "Cr", "Cr", "Cr", "Cr", "Cr", "Cr", "Cr", "Cr", "Cr", "Cr", "Cr", "Cr", "Cr", "Cr", "Cr", "Cr", "Cr", "Cr", "Cr", "Cr", "Cr", "Cr", "Cr", "Cr", "Cr", "Cr", "Cr", "Cr", "Cr", "Cr", "Cr", "Cr", "Cr", "Cr", "Cr", "Cr", "Cr", "Cr", "Cr", "Cr", "Cr", "Cr", "Cr", "Cr", "Cr", "Cr"], "cartesian_positions_angstrom": [[-1.936, 2.062, -16.62], [0.518, 1.695, -16.614], [-0.206, 6.579, -16.613], [2.602, 3.791, -16.611], [-2.29, 4.496, -16.598], [-4.729, 4.839, -16.594], [0.145, 4.151, -16.592], [-7.481, 7.613, -16.618], [-5.058, 7.281, -16.573], [-2.978, 9.362, -16.569], [-2.633, 6.922, -16.545], [-5.4, 9.71, -16.529], [-0.534, 0.673, -14.732], [-3.345, 3.431, -14.715], [-6.102, 6.23, -14.666], [1.478, 2.764, -14.645], [-0.85, 3.101, -14.629], [1.17, 5.162, -14.599], [-1.232, 5.516, -14.602], [-3.713, 5.86, -14.561], [-4.033, 8.239, -14.544], [-1.575, 7.952, -14.547], [-4.366, 10.765, -14.52], [-6.451, 8.683, -14.513], [2.524, 3.954, -12.788], [-2.16, 4.197, -12.741], [-2.906, 9.477, -12.679], [-5.377, 9.882, -12.692], [0.029, 6.519, -12.649], [0.377, 1.688, -12.656], [-5.38, 7.341, -12.487], [-2.554, 6.83, -12.451], [-4.11, 6.364, -10.32], [-4.845, 10.336, -10.19], [-0.514, 2.05, -10.172], [0.716, 6.226, -10.143], [-4.078, 4.202, -8.738], [-4.26, 12.426, -8.695], [0.04, 4.153, -8.636], [-4.137, 8.371, -8.659], [-2.024, 8.372, -7.334], [-6.296, 8.297, -7.326], [2.081, 4.115, -7.212], [-2.054, 4.251, -7.269], [-2.073, 6.321, -5.905], [-6.261, 6.252, -5.918], [-6.276, 10.359, -5.9], [2.086, 6.276, -5.915], [0.0, 6.264, -4.326], [-4.176, 6.264, -4.326], [-4.176, 10.439, -4.326], [0.0, 2.088, -4.326], [-4.176, 4.176, -2.748], [-4.176, 8.351, -2.748], [0.0, 0.0, -2.748], [0.0, 4.176, -2.748], [-2.088, 8.351, -1.374], [-6.264, 8.351, -1.374], [2.088, 4.176, -1.374], [-2.088, 4.176, -1.374], [-2.088, 6.264, 0.0], [-6.264, 6.264, 0.0], [-6.264, 10.439, 0.0], [2.088, 6.264, 0.0], [0.0, 6.264, 1.579], [-4.176, 6.264, 1.579], [-4.176, 10.439, 1.579], [0.0, 2.088, 1.579], [-4.176, 4.176, 3.158], [-4.176, 8.351, 3.158], [0.0, 0.0, 3.158], [0.0, 4.176, 3.158], [-2.088, 8.351, 4.531], [-6.264, 8.351, 4.531], [2.088, 4.176, 4.531], [-2.088, 4.176, 4.531], [-2.169, 6.196, 5.955], [-6.19, 6.301, 5.944], [-6.232, 10.452, 5.909], [2.042, 6.26, 5.926], [-4.122, 11.146, 7.38], [0.016, 1.48, 7.355], [-0.081, 6.367, 7.47], [-4.178, 6.119, 7.685], [-0.619, 8.264, 9.547], [-3.249, 7.306, 9.833], [-0.138, 5.506, 9.9], [-3.914, 11.351, 9.996], [-0.042, 1.706, 9.966], [1.834, 3.798, 10.012], [-5.384, 8.97, 10.071], [-2.123, 3.749, 10.04], [-1.77, 7.577, 11.845], [-3.813, 5.482, 11.923], [-6.766, 8.243, 11.961], [3.359, 4.415, 11.935], [0.607, 7.182, 11.913], [-2.112, 10.0, 11.963], [-4.328, 7.785, 11.992], [1.338, 2.316, 11.972], [-1.121, 2.664, 12.032], [-1.479, 5.153, 11.978], [0.972, 4.804, 12.043], [-4.643, 10.25, 12.08], [-0.794, 8.596, 13.893], [2.005, 5.811, 13.936], [-3.565, 11.343, 13.947], [-2.867, 6.478, 13.931], [-0.093, 3.718, 13.947], [-5.667, 9.264, 13.97], [-5.287, 6.864, 13.991], [-3.226, 8.88, 13.968], [-2.538, 4.066, 13.95], [0.276, 1.261, 13.976], [2.34, 3.354, 13.958], [-0.46, 6.179, 13.962], [-4.609, 10.315, 15.946], [3.39, 4.405, 15.93], [-1.817, 7.546, 15.956], [-2.169, 9.961, 15.96], [-6.699, 8.231, 15.963], [1.301, 2.321, 15.938], [0.952, 4.76, 15.932], [0.602, 7.201, 15.909], [-3.904, 5.45, 15.941], [-4.252, 7.877, 15.942], [-1.134, 2.674, 15.933], [-1.481, 5.11, 15.939], [-3.566, 11.364, 17.945], [0.25, 1.279, 17.943], [-0.774, 8.568, 17.945], [-5.3, 6.831, 17.948], [-5.653, 9.272, 17.937], [2.344, 3.363, 17.94], [1.99, 5.809, 17.939], [-2.52, 4.061, 17.947], [-2.87, 6.493, 17.945], [-3.216, 8.928, 17.95], [-0.088, 3.709, 17.938], [-0.432, 6.145, 17.947], [-6.697, 8.235, 19.935], [1.296, 2.322, 19.934], [-3.902, 5.446, 19.959], [-4.26, 7.886, 19.936], [-4.614, 10.322, 19.944], [3.384, 4.412, 19.941], [-1.135, 2.672, 19.953], [-1.474, 5.09, 19.932], [-1.823, 7.525, 19.949], [-2.166, 9.963, 19.948], [0.951, 4.754, 19.951], [0.607, 7.187, 19.97]]}}], "notes_on_the_results": {"notes": ["at electron barriers under 0.19 eV the Fermi level is inside r²SCAN's own conduction band, whose electrons may hold the barrier up", "at hole barriers under −0.03 eV the Fermi level is inside r²SCAN's own valence band, whose holes may hold the barrier up", "along (001) this ordered alloy is a stack of pure planes, and the search tried only three of each face's four endings, so which parent compound's layer meets the contact, and a surplus of up to a plane, may come from that limit or from only a slight preference"]}, "run_times": ["structure search with the learned potential PET-MAD, 10 runs (108 to 232 atoms): 742 to 1,460 s each on 16 vCPUs (AMD EPYC).", "r²SCAN relaxation in our DFT code (228 atoms): 541 s on 60 vCPUs (AMD EPYC).", "r²SCAN single point in our DFT code (228 atoms): 817 s on 60 vCPUs (AMD EPYC).", "r²SCAN relaxation in our DFT code, 3 runs (143 to 152 atoms): 236 to 487 s each on 16 vCPUs (AMD EPYC, Intel Xeon).", "r²SCAN single point in our DFT code (143 atoms): 177 s on 60 vCPUs (Intel Xeon).", "r²SCAN single point in our DFT code, 2 runs (145 to 152 atoms): 151 to 277 s each on 16 vCPUs (AMD EPYC)."]}